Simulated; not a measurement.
{"formula": "C28H26Cu2N6S4", "space_group": "P-1", "property": "orbital make-up of the electronic states", "method": {"name": "r²SCAN+rVV10, with Löwdin's projections of the states", "program": "our DFT code", "known_error": "In our tests on 61 crystals, our DFT code and VASP agreed within 0.05 eV on a centre and 1 point on a share nine times in ten, but another choice of orbitals often changes a share by 10 to 60% of itself, and typically moves a centre by 0.1 eV, or by 0.3 for an early metal's d and 0.7 for a metal's p."}, "notes": ["Our DFT code projects the states on free atoms' orbitals, made orthogonal by Löwdin's method, and our own script averages over energy, so counts and shares are approximate.", "A shell's centre is the mean energy of the middle 80% of its filled states, over all its element's atoms, and its marks are the means around their 10% and 90% points. Its count includes its share of the bonds, so a formally empty shell has one too.", "Energies are from the valence-band top, and states are counted down to −12 eV. A shell may have gaps between its marks, so its centre is a mean and needn't be a level. Weight in a distant band can pull a mark far out, and the centre too.", "The shares of the highest filled and the lowest empty state are means over any states that are degenerate with them. Those within 0.3 eV can differ, since a flatter band nearby can outweigh that state.", "The rest of the states lies in shells that aren't named, such as most elements' outer s, or in no orbital, as between the atoms. Most metals' empty p shells aren't projected on, so their neighbours' counts and shares take in part of that weight.", "The remaining notes are on the crystal's structure and ground state.", "r²SCAN+rVV10 puts Cu's and Ag's filled d levels too high, so such a compound's gap is typically 0.6 to 1.1 eV too narrow, and can close."], "caution": "Some of these results are doubtful; see the notes after them.", "structure": {"cell": {"a": 7.885, "b": 8.88, "c": 10.599, "alpha": 102.8, "beta": 95.1, "gamma": 106.43}, "sites": [["N", "2i", 0.0585, 0.3843, 0.0933], ["N", "2i", 0.1446, 0.581, 0.6393], ["N", "2i", 0.2551, 0.1739, 0.2149], ["H", "2i", 0.0109, 0.0581, 0.2611], ["H", "2i", 0.0428, 0.1841, 0.5521], ["H", "2i", 0.1088, 0.9544, 0.0888], ["H", "2i", 0.1089, 0.2646, 0.3487], ["H", "2i", 0.1573, 0.0664, 0.614], ["H", "2i", 0.1836, 0.8542, 0.8665], ["H", "2i", 0.2401, 0.9814, 0.3879], ["H", "2i", 0.3412, 0.1869, 0.4752], ["H", "2i", 0.3218, 0.6235, 0.0578], ["H", "2i", 0.3646, 0.9094, 0.6931], ["H", "2i", 0.3914, 0.5382, 0.828], ["H", "2i", 0.3895, 0.8321, 0.2674], ["H", "2i", 0.4128, 0.3961, 0.3374], ["Cu", "2i", 0.0185, 0.5105, 0.2533], ["C", "2i", 0.067, 0.3464, 0.9811], ["C", "2i", 0.0836, 0.0744, 0.5247], ["C", "2i", 0.1355, 0.1494, 0.3135], ["C", "2i", 0.201, 0.6089, 0.5453], ["C", "2i", 0.2133, 0.0961, 0.4261], ["C", "2i", 0.2202, 0.0637, 0.1004], ["C", "2i", 0.2881, 0.9694, 0.8811], ["C", "2i", 0.3231, 0.0885, 0.0017], ["C", "2i", 0.3899, 0.0001, 0.7858], ["C", "2i", 0.3953, 0.3145, 0.2416], ["C", "2i", 0.4318, 0.7354, 0.0747], ["C", "2i", 0.4655, 0.2376, 0.025], ["C", "2i", 0.4701, 0.8523, 0.1915], ["C", "2i", 0.4991, 0.3489, 0.1491], ["S", "2i", 0.0786, 0.2922, 0.8249], ["S", "2i", 0.2794, 0.6487, 0.4142]], "relaxed_in": "r²SCAN+rVV10", "starting_structure": "a measured one from the Crystallography Open Database"}, "values": {"filled_shells": {"N 2p": {"electrons_per_atom": 3.4, "centre_eV": -5.67, "lower_mark_eV": -8.7, "upper_mark_eV": -2.1}, "H 1s": {"electrons_per_atom": 0.6, "centre_eV": -6.92, "lower_mark_eV": -10.3, "upper_mark_eV": -4.3}, "Cu 3d": {"electrons_per_atom": 9.7, "centre_eV": -1.2, "lower_mark_eV": -3.5, "upper_mark_eV": -0.3}, "C 2p": {"electrons_per_atom": 2.6, "centre_eV": -6.19, "lower_mark_eV": -9.5, "upper_mark_eV": -3.3}, "S 3p": {"electrons_per_atom": 4.4, "centre_eV": -3.57, "lower_mark_eV": -7.3, "upper_mark_eV": -0.8}}, "shares_within_0.3_eV_of_the_valence_band_top_percent": {"Cu 3d": 58, "S 3p": 28, "N 2p": 8, "C 2p": 3, "the rest": 3}, "shares_within_0.3_eV_of_the_conduction_band_bottom_percent": {"C 2p": 78, "N 2p": 17, "H 1s": 1, "the rest": 3}, "shares_of_the_highest_filled_state_percent": {"Cu 3d": 58, "S 3p": 27, "N 2p": 8, "C 2p": 2, "the rest": 4}, "shares_of_the_lowest_empty_state_percent": {"C 2p": 79, "N 2p": 17, "H 1s": 1, "the rest": 3}}, "ground_state": {"method": "r²SCAN+rVV10", "program": "our DFT code", "energy_above_hull_meV_per_atom": 202, "magnetic_order": "none"}, "notes_on_the_results": {"notes": ["What a shell has below the lowest energy that is counted, as in the 2s bands of N, O and F, is left out, so its count can be short. That limit may run through a band here, so the marks and centres of H 1s may depend on it.", "The remaining notes are on the crystal's structure and ground state.", "Its volume ends 6% smaller than in the measured structure from which it began. The calculation leaves out thermal and zero-point expansion."]}, "run_times": {"this_property": ["Our DFT code, r²SCAN+rVV10 single point with density of states (66 atoms, 48 k-points, 336-point k-mesh for the density of states): 4.0 min on 16 vCPUs (AMD EPYC)."]}}